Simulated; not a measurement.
{"formula": "Cu4HfTe4", "space_group": "I-42m", "property": "orbital make-up of the electronic states", "method": {"name": "r²SCAN+rVV10, with Löwdin's projections of the states", "program": "our DFT code", "known_error": "In our tests on 61 crystals, our DFT code and VASP agreed within 0.05 eV on a centre and 1 point on a share nine times in ten, but another choice of orbitals often changes a share by 10 to 60% of itself, and typically moves a centre by 0.1 eV, or by 0.3 for an early metal's d and 0.7 for a metal's p."}, "notes": ["Our DFT code projects the states on free atoms' orbitals, made orthogonal by Löwdin's method, and our own script averages over energy, so counts and shares are approximate.", "A shell's centre is the mean energy of the middle 80% of its filled states, over all its element's atoms, and its marks are the means around their 10% and 90% points. Its count includes its share of the bonds, so a formally empty shell has one too.", "Energies are from the valence-band top, and states are counted down to −12 eV, or −17 for Hf 5d, Te 5s and Te 5p. A shell may have gaps between its marks, so its centre is a mean and needn't be a level. Weight in a distant band can pull a mark far out, and the centre too.", "The shares of the highest filled and the lowest empty state are means over any states that are degenerate with them. Those within 0.3 eV can differ, since a flatter band nearby can outweigh that state.", "The rest of the states lies in shells that aren't named, such as most elements' outer s, or in no orbital, as between the atoms. Most metals' empty p shells aren't projected on, so their neighbours' counts and shares take in part of that weight.", "These states are calculated without spin–orbit coupling, which would split Hf 5d and Te 5p.", "The remaining notes are on the crystal's structure and ground state.", "r²SCAN+rVV10 puts Cu's and Ag's filled d levels too high, so such a compound's gap is typically 0.6 to 1.1 eV too narrow, and can close."], "values": {"filled_shells": {"Cu 3d": {"electrons_per_atom": 9.8, "centre_eV": -2.46, "lower_mark_eV": -3.7, "upper_mark_eV": -1.4}, "Hf 5d": {"electrons_per_atom": 3.2, "centre_eV": -2.88, "lower_mark_eV": null, "upper_mark_eV": -0.7}, "Te 5s": {"electrons_per_atom": 1.8, "centre_eV": -11.67, "lower_mark_eV": -12.3, "upper_mark_eV": -8.0}, "Te 5p": {"electrons_per_atom": 4.6, "centre_eV": -3.28, "lower_mark_eV": -5.2, "upper_mark_eV": -0.8}}, "shares_within_0.3_eV_of_the_valence_band_top_percent": {"Te 5p": 41, "Cu 3d": 36, "Hf 5d": 19, "Te 5s": 1, "the rest": 4}, "shares_within_0.3_eV_of_the_conduction_band_bottom_percent": {"Hf 5d": 46, "Te 5p": 20, "Cu 3d": 6, "Te 5s": 2, "the rest": 26}, "shares_of_the_highest_filled_state_percent": {"Cu 3d": 36, "Te 5p": 36, "Hf 5d": 25, "Te 5s": 2, "the rest": 2}, "shares_of_the_lowest_empty_state_percent": {"Hf 5d": 43, "Te 5p": 28, "Cu 3d": 10, "Te 5s": 3, "the rest": 17}}, "structure": {"cell": {"a": 5.973, "c": 12.214}, "sites": [["Cu", "4c", 0, 0.5, 0], ["Cu", "4e", 0, 0, 0.2327], ["Hf", "2a", 0, 0, 0], ["Te", "8i", 0.2357, 0.2357, 0.3721]], "relaxed_in": "r²SCAN+rVV10", "starting_structure": "a calculated one from the Alexandria database"}, "ground_state": {"method": "r²SCAN+rVV10", "program": "our DFT code", "energy_above_hull_meV_per_atom": 54, "magnetic_order": "none"}, "notes_on_the_results": {"notes": ["Part of Hf 5d lies far down, among the s bands, which pull its lower mark down to −7.7 eV, so that isn't given as a value."]}, "run_times": {"this_property": ["Our DFT code, r²SCAN+rVV10 single point with density of states (9 atoms, 5×5×5 k-mesh, 11×11×11 k-mesh for the density of states): 40 s on 16 vCPUs (AMD EPYC)."]}}